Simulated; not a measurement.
{"formula": "MnAgZn2", "space_group": "P4/mmm", "property": "optical response and colour of a metal", "method": {"name": "r²SCAN", "program": "dft", "known_error": "In our tests on 21 metals, its reflectance near 633 nm missed the measured one by 4 percentage points in the median, but by 19 to 28 in copper, TiN and AuAl₂, and in an earlier test by 38 in VN."}, "notes": ["The spectrum is that of independent particles, without local fields or spin–orbit coupling. The free electrons' damping isn't calculated, but taken as 0.1 eV. The transitions between bands are smeared by 0.1 eV, and their lifetimes, which would smooth peaks and dips, are left out.", "A reflectance is a flat surface's at normal incidence, and the colour is that of its mirror reflection in daylight. They and ε are means over polarisations. The film is free-standing and has that mean ε, and the sunlight is AM1.5G. The sphere is far smaller than the wavelength, and a value for a range is a mean over photon energy.", "r²SCAN puts the filled d bands of Ag too high, so any transitions from them begin too low, in a true metal by some tenths of an eV. These are the figures of the magnetic order that is given, and can change much with that order. The plasma energy and colour can be far off if the moments are false.", "The lowest plasmon is taken as the first energy at which ε₁ rises through zero with an ε₂ under 2, or under 5 if that zero is sharp. The strongest peak of energy loss can lie far higher. Over 8 eV ε₁ often grazes zero, so the plasmon can be many eV wide, and another zero could have counted. Its energy hasn't been tested against measurement.", "The remaining notes are on the crystal's structure and ground state.", "r²SCAN can give a metal moments that are too large, or that the real one lacks, and can choose the wrong order."], "structure": {"cell": {"a": 2.85, "c": 7.378}, "sites": [["Mn", "1a", 0, 0, 0], ["Ag", "1b", 0, 0, 0.5], ["Zn", "2h", 0.5, 0.5, 0.2428]], "relaxed_in": "r²SCAN", "starting_structure": "a calculated one from the Alexandria database"}, "values": {"unscreened_plasma_energy_of_free_electrons_eV": 5.92, "polarisation_of_plasmon_and_onset": "none, as they are those of the mean ε", "lowest_plasmon_eV": 11.64, "interband_onset_eV": null, "reflectance_percent": {"450 nm": 57, "550 nm": 56, "633 nm": 68, "650 nm": 71}, "permittivity_at_633_nm": {"ε1": -10, "ε2": 11}, "interband_ε2": {"0.5 eV": 85, "0.75 eV": 48, "1 eV": 50, "1.25 eV": 32, "1.5 eV": 16, "2 eV": 10, "3 eV": 8.7, "5 eV": 6.0}, "plasmonic_quality_−ε1/ε2_at_633_nm": 0.96, "colour_CIELAB": {"L*": 81, "a*": 6, "b*": 2, "C*": 6}, "sunlight_absorbed_by_an_opaque_piece_percent": 29, "daylight_through_a_10_nm_film_percent": 33, "width_of_hyperbolic_range_eV": 0.0, "absorption_of_a_small_sphere_in_water_um2_per_um3": {"400 to 700 nm": 22, "700 to 1350 nm": 3.1}, "mean_interband_ε2_from_800_to_2500_nm": 43}, "ground_state": {"method": "r²SCAN", "program": "dft", "energy_above_hull_meV_per_atom": 25, "magnetic_order": "antiferromagnetic"}, "notes_on_the_results": {"notes": ["The free electrons' plasma energy is 5.92 eV (5.9 across c and 6.0 along c). With the transitions between bands, the lowest plasmon lies at 11.64 eV, where the mean ε₁ rises through zero and ε₂, with the free electrons' part, is 1.4.", "Up to 8 eV, the mean ε₂ of the transitions between bands has local peaks of 13 at 2.4 eV and 10 at 3.5 eV. It is already over 1 at 0.3 eV, the lowest energy that is looked at, so no onset is given. A clear window, in which it stays under 1 just above the plasmon, is looked for only where the plasmon lies under 5 eV.", "At 633 nm, by axis, ε is −9.1 + 12i across c and −12 + 8.1i along c. Depending on the polarisation, it reflects 65% across c and 75% along c, a contrast of 10 points.", "Between 0.5 and 5 eV, a small sphere of it in water absorbs with its most prominent peak at 3.14 eV, where its cross-section for each volume is 39 μm² per μm³ and ε is −1.7 + 8.3i for the polarisation that absorbs most. By 5 eV that cross-section has risen further, to 90. The sphere's plasmon needs ε₁ near −3.5 and a small ε₂."]}, "run_times": {"this_property": ["r²SCAN single point with independent-particle optics (8 atoms, 2,312 k-points, 1,156-point k-mesh for the optics, 107 bands, k·p interpolation between the k-points, spin-polarised): 2.5 min on 16 vCPUs (Intel Xeon)."]}}